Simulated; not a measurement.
{"formula": "Ti6CuC4", "space_group": "Cmcm", "property": "plasma frequency and Fermi velocity", "method": {"name": "r²SCAN", "program": "The DFT code and BoltzTraP2 26.3.1", "known_error": "In our tests on 28 metals, its plasma frequencies missed the measured ones by 13% in the median and were mostly too high, most of all in the magnets Fe and FeSn, at 1.7 and 2.6 times the measured."}, "notes": ["BoltzTraP2 interpolated the bands from 408 irreducible k-points. The sums over the Fermi surface are at 300 K, without spin–orbit coupling. The plasma frequency is Drude's, unscreened. All electrons are taken to have one mean free path λ, which isn't calculated. Correlations that make electrons heavier are left out."], "structure": {"cell": {"a": 3.094, "b": 10.277, "c": 16.222}, "sites": [["Ti", "4a", 0, 0, 0], ["Ti", "4c", 0, 0.1527, 0.25], ["Ti", "8f", 0, 0.2747, 0.5777], ["Ti", "8f", 0, 0.4633, 0.1508], ["Cu", "4c", 0, 0.8414, 0.25], ["C", "8f", 0, 0.0909, 0.1227], ["C", "8f", 0, 0.3614, 0.0403]], "relaxed_in": "r²SCAN", "starting_structure": "a calculated one from the Alexandria database"}, "values": {"plasma_frequency_eV": 2.48, "rms_fermi_velocity_1e5_m_per_s": 2.71, "resistivity_times_mean_free_path_1e-16_ohm_m2": 23.3, "lowest_plasma_frequency_eV": 1.72, "highest_plasma_frequency_eV": 3.18, "resistivity_times_mean_free_path_along_best_axis_1e-16_ohm_m2": 15.0, "resistivity_times_mean_free_path_along_worst_axis_1e-16_ohm_m2": 41.7}, "ground_state": {"method": "r²SCAN", "program": "dft", "energy_above_hull_meV_per_atom": 28, "magnetic_order": "none"}, "notes_on_the_results": {"notes": ["The plasma frequency is 3.18 eV along a, 2.31 along b and 1.72 along c, with a root mean square of 2.48. On their own k-mesh, these sums have 0.37 states per eV and atom at the Fermi level.", "The resistivity times λ is 15.0 × 10⁻¹⁶ Ω m² along a, 26.2 along b and 41.7 along c, with a harmonic mean of 23.3."]}, "run_times": {"this_property": ["r²SCAN single point with band energies, 5 runs (22 atoms, 216 k-points): from 21 s (bands at 72 k-points) to 63 s (bands at 408 k-points) on 16 vCPUs (Intel Xeon), summing to 3.7 min.", "BoltzTraP2, band interpolation and Boltzmann transport, 3 runs (22 atoms, 9 bands): from 3 s (72 irreducible k-points) to 4 s (408 irreducible k-points) on 4 vCPUs (AMD EPYC), summing to 11 s.", "Together these used 60 vCPU-minutes."]}}